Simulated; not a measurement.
{"formula": "Au4In2Sn", "space_group": "R-3m", "property": "orbital make-up of the electronic states", "method": {"name": "r²SCAN, with Löwdin's projections of the states", "program": "our DFT code", "known_error": "In our tests on 61 crystals, our DFT code and VASP agreed within 0.05 eV on a centre and 1 point on a share nine times in ten, but another choice of orbitals often changes a share by 10 to 60% of itself, and typically moves a centre by 0.1 eV, or by 0.3 for an early metal's d and 0.7 for a metal's p."}, "notes": ["Our DFT code projects the states on free atoms' orbitals, made orthogonal by Löwdin's method, and our own script averages over energy, so counts and shares are approximate.", "A shell's centre is the mean energy of the middle 80% of its filled states, over all its element's atoms, and its marks are the means around their 10% and 90% points. Its count includes its share of the bonds, so a formally empty shell has one too.", "Energies are from the Fermi level, and states are counted down to −12 eV, or −17 for In 5s, In 5p, Sn 5s and Sn 5p. A shell may have gaps between its marks, so its centre is a mean and needn't be a level. Weight in a distant band can pull a mark far out, and the centre too.", "Densities of states are of both spins, and are converged to about 5%, except beside narrow peaks and in dips. Those at the Fermi level are averaged over about 0.1 eV, so beside a steep edge they take in its tail.", "The rest of the states lies in shells that aren't named, such as most elements' outer s, or in no orbital, as between the atoms. Most metals' empty p shells aren't projected on, so their neighbours' counts and shares take in part of that weight.", "These states are calculated without spin–orbit coupling, which would split Au 5d, In 5p and Sn 5p."], "caution": "The crystal's structure or ground state is in some doubt; see the notes after the results.", "structure": {"cell": {"a": 3.738, "c": 38.387}, "sites": [["Au", "6c", 0, 0, 0.1431], ["Au", "6c", 0, 0, 0.3815], ["In", "6c", 0, 0, 0.2364], ["Sn", "3a", 0, 0, 0]], "relaxed_in": "r²SCAN", "starting_structure": "a calculated one from the Alexandria database"}, "values": {"filled_shells": {"Au 5d": {"electrons_per_atom": 9.7, "centre_eV": -4.6, "lower_mark_eV": -5.7, "upper_mark_eV": -3.2}, "In 5s": {"electrons_per_atom": 1.4, "centre_eV": -5.37, "lower_mark_eV": -8.2, "upper_mark_eV": -0.9}, "In 5p": {"electrons_per_atom": 2.0, "centre_eV": -3.68, "lower_mark_eV": -7.2, "upper_mark_eV": -0.6}, "Sn 5s": {"electrons_per_atom": 1.7, "centre_eV": -7.0, "lower_mark_eV": -9.8, "upper_mark_eV": -1.6}, "Sn 5p": {"electrons_per_atom": 2.5, "centre_eV": -3.66, "lower_mark_eV": -7.1, "upper_mark_eV": -0.5}}, "states_at_the_fermi_level_per_eV_per_atom": 0.31, "mean_states_per_eV_per_atom_in_ranges_from_the_fermi_level": {"−1.5 to 0 eV": 0.34, "−0.3 to 0 eV": 0.3, "0 to 0.3 eV": 0.36, "0 to 1.5 eV": 0.36}, "shares_at_the_fermi_level_percent": {"In 5p": 31, "Sn 5p": 22, "Au 5d": 12, "In 5s": 12, "Sn 5s": 3, "the rest": 19}, "states_at_the_fermi_level_per_eV_per_atom_of_its_element": {"Au 5d": 0.068, "In 5s": 0.13, "In 5p": 0.34, "Sn 5s": 0.07, "Sn 5p": 0.49}}, "ground_state": {"method": "r²SCAN", "program": "our DFT code", "energy_above_hull_meV_per_atom": 75, "magnetic_order": "none"}, "notes_on_the_results": {"notes": ["Within 1.5 eV of the Fermi level the density of states, per eV and atom and averaged over about 0.1 eV, is highest (0.38) at −0.70 eV. Within 1.5 eV of the Fermi level it is lowest (0.28) at −0.10 eV.", "The remaining notes are on the crystal's structure and ground state.", "The crystal's relaxation moved far from the starting structure."]}, "run_times": {"this_property": ["Our DFT code, r²SCAN single point with density of states (7 atoms, 11×11×11 k-mesh, 20×20×20 k-mesh for the density of states): 27 s on 16 vCPUs (AMD EPYC)."]}}